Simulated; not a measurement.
{"material": "SrZr₀.₅Ge₀.₅O₃/AgTa₀.₂₅Nb₀.₇₅O₃ on AgTa₀.₂₅Nb₀.₇₅O₃(001)", "family": "junctions of perovskite oxides", "design": {"substrate": "AgTa0.25Nb0.75O3", "face": "001", "first": "SrZr0.5Ge0.5O3", "second": "AgTa0.25Nb0.75O3"}, "junction": "SrZr₀.₅Ge₀.₅O₃/AgTa₀.₂₅Nb₀.₇₅O₃ on AgTa₀.₂₅Nb₀.₇₅O₃(001)", "structure": "perovskite", "substrate": "AgTa₀.₂₅Nb₀.₇₅O₃", "face": "(001)", "method": {"program": "dft", "version": "0.2.0 for most permittivities and relaxations of superlattices", "settings": "PAW at 520 eV. Each layer is relaxed in r²SCAN as a strained bulk crystal. Its band edges are those of a dielectric-dependent hybrid, which is PBE0 with its share of exact exchange set once to the inverse of the layer's electronic permittivity in r²SCAN. r²SCAN adds the shifts from a finer k-mesh and from spin–orbit coupling. The potentials at the atoms of an r²SCAN superlattice line up the two layers, whose middles are held while the interfaces relax, and the barriers are the mean of its two interfaces'."}, "check_against_measurements": {"summary": "The barrier for holes was compared with five measured junctions (Schafranek et al., 2011; Treske et al., 2015; Baniecki et al., 2017; Kim et al., 2019; Hoffmann et al., 2026), which are too few for a verdict. Two of the five are photoemission values that their authors think 0.3 and 0.4 eV too small, and two more junctions were left out since laboratories disagree. Its mean error was 0.58 eV in a value, more than the measured values' mean size of 0.34 eV, and 0.43 eV in a change between two junctions, which beats predicting no change (0.73 eV) only through one of the five. Two barriers calculated as 1.1 eV were measured as 0.16 and 0.30 eV, and one calculated as −0.54 eV as 0.15 eV. HSE06, which hadn't been chosen beforehand, did better on the same five, with 0.37 eV in a value and 0.16 eV in a change. The barrier for electrons did worse than predicting no change, with a mean error of 1.2 eV on six junctions, whose values were derived from valence offsets and gaps, or from tunnelling fits that their authors call underestimates (Kim et al., 2017 and 2019; Cho et al., 2021). Alloys and the gaps are unchecked.", "properties": {"barrier for holes": {"bar": "missed, with too few cases, an error in a change of 0.43 eV, against a bar of 0.35 and 0.73 for predicting no change, and an error in a value of 0.58 eV, against a bar of 0.17", "least_change_taken_as_resolved": "0.75 eV"}}, "failed": {"barrier for electrons": "an error in a change of 0.83 eV, against a bar of 0.13 and 0.27 for predicting no change"}}, "warnings": "An alloy is one small ordered cell, the interfaces are undoped, and the atoms don't vibrate. Whether a layer could be grown, or would relax its strain, separate or take another structure, is untested. Each bulk layer keeps a centre of inversion, so a ferroelectric is calculated unpolarised. The superlattice's free planes can polarise. In five junctions with a titanate, barring their moves in the plane changed the r²SCAN line-up by up to 0.05 eV. Relaxed in the DFT code's r²SCAN, eleven alloys' lattice constants lay from 0.1% below to 0.8% above the interpolated ones, so an alloy's strains can be out by that much. Two B cations in equal amounts are in rock-salt order, whose gap may be far from a random alloy's. The layers share an AO plane at one interface and a BO₂ plane at the other, and the barriers are the mean of the two. Those planes leave no charge even where the cations' valences differ, so any electron gas is left out.", "definitions": "The barrier for electrons is the second layer's conduction edge less the first's, and that for holes is the first's valence edge less the second's. Of the four methods, the last is the result, and the only one that the check against measurements speaks of. The substrate only sets the lattice in the plane. Strain is positive under tension, against a lattice that in an alloy is interpolated linearly between calculated ones.", "barriers_from_the_first_layer_into_the_second_eV": {"r²SCAN": {"electrons": -2.858, "holes": -0.419}, "HSE06": {"electrons": -2.977, "holes": -0.377}, "dielectric-dependent hybrid": {"electrons": -3.224, "holes": -0.976}, "that hybrid with spin–orbit coupling": {"electrons": -3.202, "holes": -1.051}}, "calculated_alignment": "straddling (type I)", "layers": [{"material": "SrZr₀.₅Ge₀.₅O₃", "is_an_ordered_model_of_an_alloy": true, "strains_along_the_cell_vectors_in_the_plane_percent": [-0.71, -0.71], "principal_strains_in_the_plane_percent": [-0.71, -0.71], "strain_along_the_growth_percent": 0.92, "mean_bonds_A": {"Zr–O": 2.071, "Ge–O": 1.895}, "mean_B_O_B_angles_degrees": {"in the plane": 166.9, "across the plane": 180.0}, "electronic_permittivity_r2scan": 4.1, "share_of_exact_exchange": 0.244, "orbitals_of_the_edges_r2scan": {"valence": {"O 2p": 0.997}, "conduction": {"O 2p": 0.163, "Zr 4d": 0.835}}, "gap_eV": {"r²SCAN": 4.948, "HSE06": 6.04, "dielectric-dependent hybrid": 6.749, "that hybrid with spin–orbit coupling": 6.718}, "structure_before_relaxing_A": {"symbols": ["O", "O", "O", "O", "O", "O", "O", "O", "O", "O", "O", "O", "Zr", "Ge", "Ge", "Zr", "Sr", "Sr", "Sr", "Sr"], "cell": [[5.555, 0.0, 0.0], [0.0, 5.555, 0.0], [0.0, 0.0, 7.947139]], "positions": [[1.249875, 1.527625, -0.198667], [4.027375, 1.249875, 0.198667], [1.527625, 4.305125, -0.198667], [4.305125, 4.027375, 0.198667], [0.277767, 0.0, 1.986785], [2.499733, 2.7775, 1.986785], [1.527625, 1.249875, 4.172236], [4.305125, 1.527625, 3.774903], [1.249875, 4.027375, 4.172236], [4.027375, 4.305125, 3.774903], [-0.277767, 0.0, 5.960354], [3.055267, 2.7775, 5.960354], [0.0, 0.0, 0.0], [2.7775, 2.7775, 0.0], [0.0, 0.0, 3.973569], [2.7775, 2.7775, 3.973569], [2.7775, 0.0, 1.986785], [0.0, 2.7775, 1.986785], [2.7775, 0.0, 5.960354], [0.0, 2.7775, 5.960354]]}, "structure_after_relaxing_A": {"symbols": ["O", "O", "O", "O", "O", "O", "O", "O", "O", "O", "O", "O", "Zr", "Ge", "Ge", "Zr", "Sr", "Sr", "Sr", "Sr"], "cell": [[5.555, 0.0, 0.0], [0.0, 5.555, 0.0], [-0.000135, 0.0001, 7.985848]], "positions": [[1.293518, 1.611746, 7.985931], [3.943368, 1.293649, -0.000332], [1.611497, 4.261451, 7.986181], [4.261347, 3.943354, -8.2e-05], [-0.000338, 0.000254, 2.080957], [2.777771, 2.777296, 1.911967], [1.483779, 1.165904, 3.992842], [4.389065, 1.483901, 3.993256], [1.1658, 4.071199, 3.992592], [4.071086, 4.389196, 3.993007], [5.555203, -0.000154, 5.904891], [2.777095, 2.777804, 6.073882], [-0.0, 0.0, 0.0], [2.7775, 2.7775, 0.0], [-6.7e-05, 5e-05, 3.992924], [2.777433, 2.77755, 3.992924], [2.777529, 8.9e-05, 1.996455], [-9.7e-05, 2.777461, 1.996469], [2.777336, 1.1e-05, 5.989393], [-3.8e-05, 2.777639, 5.989379]]}}, {"material": "AgTa₀.₂₅Nb₀.₇₅O₃", "is_an_ordered_model_of_an_alloy": true, "strains_along_the_cell_vectors_in_the_plane_percent": [0.0, 0.0], "principal_strains_in_the_plane_percent": [-0.0, -0.0], "strain_along_the_growth_percent": 0.06, "mean_bonds_A": {"Ta–O": 1.99, "Nb–O": 1.993}, "mean_B_O_B_angles_degrees": {"in the plane": 160.5, "across the plane": 161.5}, "electronic_permittivity_r2scan": 6.78, "share_of_exact_exchange": 0.148, "orbitals_of_the_edges_r2scan": {"valence": {"O 2p": 0.438, "Ag 4d": 0.557}, "conduction": {"Ta 5d": 0.03, "Nb 4d": 0.955, "Ag 4d": 0.011}}, "gap_eV": {"r²SCAN": 1.671, "HSE06": 2.686, "dielectric-dependent hybrid": 2.549, "that hybrid with spin–orbit coupling": 2.465}, "structure_before_relaxing_A": {"symbols": ["O", "O", "O", "O", "O", "O", "O", "O", "O", "O", "O", "O", "Ta", "Nb", "Nb", "Nb", "Ag", "Ag", "Ag", "Ag"], "cell": [[5.555, 0.0, 0.0], [0.0, 5.555, 0.0], [0.0, 0.0, 7.856]], "positions": [[1.249875, 1.527625, -0.196399], [4.027375, 1.249875, 0.196399], [1.527625, 4.305125, -0.196399], [4.305125, 4.027375, 0.196399], [0.277752, 0.0, 1.964], [2.499748, 2.7775, 1.964], [1.527625, 1.249875, 4.124399], [4.305125, 1.527625, 3.731601], [1.249875, 4.027375, 4.124399], [4.027375, 4.305125, 3.731601], [-0.277752, 0.0, 5.892], [3.055252, 2.7775, 5.892], [0.0, 0.0, 0.0], [2.7775, 2.7775, 0.0], [0.0, 0.0, 3.928], [2.7775, 2.7775, 3.928], [2.7775, 0.0, 1.964], [0.0, 2.7775, 1.964], [2.7775, 0.0, 5.892], [0.0, 2.7775, 5.892]]}, "structure_after_relaxing_A": {"symbols": ["O", "O", "O", "O", "O", "O", "O", "O", "O", "O", "O", "O", "Ta", "Nb", "Nb", "Nb", "Ag", "Ag", "Ag", "Ag"], "cell": [[5.555, 0.0, 0.0], [0.0, 5.555, 0.0], [-5e-06, 0.15061, 7.860706]], "positions": [[1.213693, 1.710335, 7.633322], [3.993797, 1.215977, 0.226633], [1.561198, 4.489632, 7.634073], [4.341302, 3.995275, 0.227385], [0.320089, 0.035947, 1.963858], [2.45669, 2.813454, 1.965225], [1.570655, 1.284262, 4.156753], [4.348366, 1.64356, 3.703544], [1.206629, 4.062049, 4.157162], [3.98434, 4.421348, 3.703953], [5.234906, 0.114663, 5.896848], [3.098305, 2.892155, 5.895482], [0.0, -0.0, -0.0], [2.7775, 2.7775, 0.0], [-3e-06, 0.075305, 3.930353], [2.777497, 2.852805, 3.930353], [2.769958, 0.038659, 1.967433], [0.010271, 2.816624, 1.968174], [2.785037, 0.111951, 5.893273], [-0.010276, 2.888985, 5.892532]]}}], "superlattice": {"thicknesses_A": {"AgTa₀.₂₅Nb₀.₇₅O₃": 21.6, "SrZr₀.₅Ge₀.₅O₃": 26.0}, "atoms_held": [1, 3, 6, 8, 11, 14, 17, 20, 23, 26, 29, 31, 34, 36, 39, 42, 45, 48, 51, 53, 56, 59, 63, 66, 70, 73, 76, 79, 82, 85, 89, 92, 95, 98, 102, 105, 108, 111, 115, 118], "structure_before_relaxing_A": {"symbols": ["O", "O", "O", "O", "O", "O", "O", "O", "O", "O", "O", "O", "O", "O", "O", "O", "O", "O", "O", "O", "O", "O", "O", "O", "O", "O", "O", "O", "O", "O", "O", "O", "O", "Ta", "Ta", "Ta", "Nb", "Nb", "Nb", "Nb", "Nb", "Nb", "Nb", "Nb", "Ag", "Ag", "Ag", "Ag", "Ag", "Ag", "Ag", "Ag", "Ag", "Ag", "Ag", "O", "O", "O", "O", "O", "O", "O", "O", "O", "O", "O", "O", "O", "O", "O", "O", "O", "O", "O", "O", "O", "O", "O", "O", "O", "O", "O", "O", "O", "O", "O", "O", "O", "O", "O", "O", "O", "O", "O", "Zr", "Zr", "Zr", "Ge", "Ge", "Ge", "Ge", "Ge", "Ge", "Ge", "Zr", "Zr", "Zr", "Sr", "Sr", "Sr", "Sr", "Sr", "Sr", "Sr", "Sr", "Sr", "Sr", "Sr", "Sr", "Sr"], "cell": [[5.555, 0.0, 0.0], [0.0, 5.555, 0.0], [-0.000452, 0.414502, 47.570948]], "positions": [[1.213246, 1.974228, 47.343563], [1.213693, 1.710335, 7.633322], [1.213688, 1.860945, 15.494028], [3.993792, 1.366587, 8.087339], [3.993787, 1.517197, 15.948045], [1.560751, 4.753525, 47.344314], [1.561198, 4.489632, 7.634073], [1.561193, 4.640242, 15.494779], [4.341297, 4.145885, 8.088091], [4.341292, 4.296495, 15.948797], [0.320089, 0.035947, 1.963858], [0.320084, 0.186557, 9.824564], [0.320079, 0.337167, 17.68527], [2.45669, 2.813454, 1.965225], [2.456685, 2.964064, 9.825931], [2.45668, 3.114674, 17.686637], [1.570655, 1.284262, 4.156753], [1.57065, 1.434872, 12.017459], [1.570645, 1.585482, 19.878165], [4.348366, 1.64356, 3.703544], [4.348361, 1.79417, 11.56425], [4.348356, 1.94478, 19.424956], [1.206629, 4.062049, 4.157162], [1.206624, 4.212659, 12.017868], [1.206619, 4.363269, 19.878574], [3.98434, 4.421348, 3.703953], [3.984335, 4.571958, 11.564659], [3.98433, 4.722568, 19.425365], [5.234906, 0.114663, 5.896848], [5.234901, 0.265273, 13.757554], [3.098305, 2.892155, 5.895482], [3.0983, 3.042765, 13.756188], [3.098295, 3.193375, 21.616894], [0.0, 0.0, -0.0], [-5e-06, 0.15061, 7.860706], [-1e-05, 0.30122, 15.721412], [2.777495, 2.92811, 7.860706], [2.77749, 3.07872, 15.721412], [-3e-06, 0.075305, 3.930353], [-8e-06, 0.225915, 11.791059], [-1.3e-05, 0.376525, 19.651765], [2.777497, 2.852805, 3.930353], [2.777492, 3.003415, 11.791059], [2.777487, 3.154025, 19.651765], [2.769958, 0.038659, 1.967433], [2.769953, 0.189269, 9.828139], [2.769948, 0.339879, 17.688845], [0.010271, 2.816624, 1.968174], [0.010266, 2.967234, 9.82888], [0.010261, 3.117844, 17.689586], [2.785037, 0.111951, 5.893273], [2.785032, 0.262561, 13.753979], [5.544724, 2.888985, 5.892532], [5.544719, 3.039595, 13.753238], [5.544714, 3.190205, 21.613944], [1.293605, 2.025848, 23.613486], [1.29347, 2.025948, 31.599334], [1.293335, 2.026048, 39.585182], [3.94332, 1.707851, 23.613071], [3.943185, 1.707951, 31.598919], [3.94305, 1.708051, 39.584767], [3.942915, 1.708151, 47.570615], [1.611584, 4.675554, 23.613736], [1.611449, 4.675653, 31.599584], [1.611314, 4.675754, 39.585432], [4.261299, 4.357556, 23.613321], [4.261164, 4.357656, 31.599169], [4.261029, 4.357756, 39.585017], [4.260894, 4.357856, 47.570865], [5.554614, 0.414456, 25.69436], [5.554479, 0.414556, 33.680208], [5.554344, 0.414656, 41.666056], [2.777723, 3.191498, 25.52537], [2.777588, 3.191598, 33.511218], [2.777453, 3.191698, 41.497066], [1.483731, 1.580107, 27.606245], [1.483596, 1.580206, 35.592093], [1.483461, 1.580307, 43.577941], [4.389017, 1.898104, 27.606659], [4.388882, 1.898203, 35.592507], [4.388747, 1.898303, 43.578355], [1.165752, 4.485402, 27.605995], [1.165617, 4.485502, 35.591843], [1.165482, 4.485602, 43.577691], [4.071038, 4.803399, 27.60641], [4.070903, 4.803499, 35.592258], [4.070768, 4.803599, 43.578106], [0.00029, 0.413949, 21.532446], [0.000155, 0.414049, 29.518294], [2e-05, 0.414149, 37.504142], [-0.000115, 0.414249, 45.48999], [2.777047, 3.192006, 29.687285], [2.776912, 3.192107, 37.673133], [2.776777, 3.192206, 45.658981], [-4.8e-05, 0.414202, 23.613403], [-0.000183, 0.414302, 31.599251], [-0.000318, 0.414402, 39.585099], [2.777452, 3.191702, 23.613403], [2.777317, 3.191802, 31.599251], [2.777182, 3.191902, 39.585099], [2.7775, 2.7775, -0.0], [-0.000115, 0.414252, 27.606327], [-0.00025, 0.414352, 35.592175], [-0.000385, 0.414452, 43.578023], [2.777385, 3.191752, 27.606327], [2.77725, 3.191852, 35.592175], [2.777115, 3.191952, 43.578023], [2.777481, 0.414292, 25.609858], [2.777346, 0.414391, 33.595706], [2.777211, 0.414491, 41.581554], [-0.000145, 3.191663, 25.609872], [-0.00028, 3.191763, 33.59572], [5.554585, 3.191863, 41.581568], [2.777423, 0.414113, 21.616948], [2.777288, 0.414213, 29.602796], [2.777153, 0.414313, 37.588644], [2.777018, 0.414413, 45.574492], [-8.6e-05, 3.191841, 29.602782], [-0.000221, 3.191941, 37.58863], [-0.000356, 3.192041, 45.574478]]}, "structure_after_relaxing_A": {"symbols": ["O", "O", "O", "O", "O", "O", "O", "O", "O", "O", "O", "O", "O", "O", "O", "O", "O", "O", "O", "O", "O", "O", "O", "O", "O", "O", "O", "O", "O", "O", "O", "O", "O", "Ta", "Ta", "Ta", "Nb", "Nb", "Nb", "Nb", "Nb", "Nb", "Nb", "Nb", "Ag", "Ag", "Ag", "Ag", "Ag", "Ag", "Ag", "Ag", "Ag", "Ag", "Ag", "O", "O", "O", "O", "O", "O", "O", "O", "O", "O", "O", "O", "O", "O", "O", "O", "O", "O", "O", "O", "O", "O", "O", "O", "O", "O", "O", "O", "O", "O", "O", "O", "O", "O", "O", "O", "O", "O", "O", "Zr", "Zr", "Zr", "Ge", "Ge", "Ge", "Ge", "Ge", "Ge", "Ge", "Zr", "Zr", "Zr", "Sr", "Sr", "Sr", "Sr", "Sr", "Sr", "Sr", "Sr", "Sr", "Sr", "Sr", "Sr", "Sr"], "cell": [[5.555, 0.0, 0.0], [0.0, 5.555, 0.0], [-0.000452, 0.414502, 47.570948]], "positions": [[1.37661, 1.849833, 47.391709], [1.213693, 1.710335, 7.633322], [1.188993, 1.905918, 15.550813], [3.993792, 1.366587, 8.087339], [3.97505, 1.488799, 15.965867], [1.424098, 4.582447, 47.40504], [1.561198, 4.489632, 7.634073], [1.585532, 4.660253, 15.461966], [4.341297, 4.145885, 8.088091], [4.372449, 4.286179, 15.907263], [0.212758, 0.019141, 1.968832], [0.320084, 0.186557, 9.824564], [0.30111, 0.243103, 17.668464], [2.562682, 2.764635, 1.884117], [2.456685, 2.964064, 9.825931], [2.505237, 3.234685, 17.693926], [1.612206, 1.226833, 4.097496], [1.57065, 1.434872, 12.017459], [1.68293, 1.523667, 19.746609], [4.411127, 1.694264, 3.718379], [4.348361, 1.79417, 11.56425], [4.414977, 2.030287, 19.393074], [1.152924, 3.990946, 4.084927], [1.206624, 4.212659, 12.017868], [1.22506, 4.374146, 19.967064], [3.916814, 4.487844, 3.71294], [3.984335, 4.571958, 11.564659], [3.944142, 4.819894, 19.587847], [5.241984, 0.108651, 5.894266], [5.234901, 0.265273, 13.757554], [3.059345, 2.882566, 5.874305], [3.0983, 3.042765, 13.756188], [3.025602, 3.083102, 21.639603], [0.007924, 0.000973, 0.050548], [-5e-06, 0.15061, 7.860706], [0.118195, 0.31401, 15.679609], [2.777495, 2.92811, 7.860706], [2.903369, 3.066939, 15.758957], [0.158341, 0.039189, 3.978597], [-8e-06, 0.225915, 11.791059], [-0.109243, 0.449327, 19.589319], [2.947701, 2.878813, 3.832982], [2.777492, 3.003415, 11.791059], [2.656588, 3.156837, 19.717383], [2.819856, 0.100009, 1.885452], [2.769953, 0.189269, 9.828139], [2.77901, 0.299257, 17.66064], [0.061778, 2.797924, 1.875829], [0.010266, 2.967234, 9.82888], [0.056352, 3.175546, 17.690681], [2.807549, 0.131986, 5.898481], [2.785032, 0.262561, 13.753979], [5.554454, 2.858644, 5.883368], [5.544719, 3.039595, 13.753238], [5.518947, 3.190062, 21.801299], [1.538754, 1.781583, 23.596401], [1.29347, 2.025948, 31.599334], [1.282392, 2.035461, 39.585556], [4.127027, 1.881346, 23.82611], [3.943185, 1.707951, 31.598919], [3.934831, 1.708898, 39.617304], [4.103562, 1.793575, 47.603093], [1.421758, 4.454119, 23.454077], [1.611449, 4.675653, 31.599584], [1.612554, 4.683261, 39.587552], [4.03212, 4.569421, 23.699978], [4.261164, 4.357656, 31.599169], [4.256759, 4.357964, 39.619607], [4.166208, 4.530242, 47.617957], [5.666006, 0.344979, 25.698951], [5.554479, 0.414556, 33.680208], [5.604288, 0.417487, 41.692475], [2.642288, 3.254469, 25.543196], [2.777588, 3.191598, 33.511218], [2.730675, 3.190865, 41.531215], [1.467655, 1.594279, 27.64249], [1.483596, 1.580206, 35.592093], [1.451287, 1.603155, 43.681753], [4.367605, 1.868787, 27.523193], [4.388882, 1.898203, 35.592507], [4.364516, 1.879636, 43.575879], [1.18603, 4.4996, 27.698575], [1.165617, 4.485502, 35.591843], [1.176007, 4.511713, 43.672282], [4.098467, 4.775498, 27.585927], [4.070903, 4.803499, 35.592258], [4.084393, 4.79054, 43.566903], [-0.172243, 0.569245, 21.540694], [-0.047401, 0.443603, 29.521677], [2e-05, 0.414149, 37.504142], [-0.110402, 0.412434, 45.578074], [2.807183, 3.178698, 29.691897], [2.776912, 3.192107, 37.673133], [2.88438, 3.203627, 45.705104], [-0.004186, 0.412773, 23.626675], [-0.000183, 0.414302, 31.599251], [0.000404, 0.417699, 39.600063], [2.787456, 3.171729, 23.645846], [2.777317, 3.191802, 31.599251], [2.768633, 3.194697, 39.599952], [2.762417, 2.785596, 0.025042], [0.009403, 0.405994, 27.611206], [-0.00025, 0.414352, 35.592175], [-0.010917, 0.417486, 43.619982], [2.768685, 3.192705, 27.613366], [2.77725, 3.191852, 35.592175], [2.774062, 3.196002, 43.619828], [2.790484, 0.425005, 25.630759], [2.777346, 0.414391, 33.595706], [2.769986, 0.421984, 41.614122], [0.006814, 3.204016, 25.595312], [-0.00028, 3.191763, 33.59572], [5.54894, 3.199826, 41.614839], [2.747136, 0.349153, 21.741658], [2.780229, 0.405904, 29.604165], [2.777153, 0.414313, 37.588644], [2.78147, 0.414873, 45.645319], [-0.009492, 3.177936, 29.601714], [-0.000221, 3.191941, 37.58863], [-0.015881, 3.189557, 45.642746]]}}, "run_times": ["r²SCAN relaxation of a strained layer in the DFT code, 4 runs (20 atoms): 45 to 139 s each on 16 vCPUs (Intel Xeon).", "r²SCAN bands and permittivity of a strained layer in the DFT code, 2 runs (20 atoms): 179 to 183 s each on 16 vCPUs (Intel Xeon).", "r²SCAN, HSE06, dielectric-dependent hybrid and spin–orbit levels of a strained layer in the DFT code, 2 runs (20 atoms): 152 to 525 s each on 16 vCPUs (AMD EPYC, Intel Xeon).", "r²SCAN relaxation of the superlattice (120 atoms): 348 s on 16 vCPUs (Intel Xeon)."]}